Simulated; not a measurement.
{"title": "OH• breaking the last Si–Si back bond of (*Si)Si(OH)₃, on Si(110), with one H on each top Si atom (after 2 H₂O)", "sort": "a radical's attack on the last back bond", "process": "chemical etching, by neutral molecules or atoms in a vacuum, with no ions, light or solvent", "equation": "(*Si)Si(OH)₃ + OH(g) → *Si• + Si(OH)₄(g)", "notation": "A star marks an atom that is bound to the rest of the solid, a dot a dangling bond, and (g) one molecule or atom in the gas.", "surface": "Si(110), with one H on each top Si atom. On the reacting Si atom, OH took the place of H. The surface had already been through (*Si)(*SiH)₂Si(OH) + H₂O(g) → (*Si)(*SiH)Si(OH)₂ + *SiH₂. Then came (*Si)(*SiH)Si(OH)₂ + H₂O(g) → (*Si)Si(OH)₃ + *SiH₂. Each earlier step gave the lowest such product that a search found, whatever its barrier.", "molecules": ["OH, hydroxyl radical"], "series": [{"series": "A radical breaks one of a surface atom's bonds (the etchant: OH; the atom's end groups: (OH)₃; the atom's bonds to the solid: 1; the atom that the radical attacks: the reacting one; the earlier steps: 2 × H₂O; the kind of bond: one to the solid)", "what_changes": "the surface and its site", "here": "Si(110), with one H on each top Si atom; site 1; (*Si)Si(OH)₃; bond to *Si (a back bond)"}, {"series": "A radical breaks one of a surface atom's bonds (the etchant: OH; the surface: Si(110), with one H on each top Si atom; the site: 1; the atom's end groups at first: (OH); the atom that the radical attacks: the reacting one; the kind of bond: one to the solid; the earlier steps' gas: H₂O)", "what_changes": "the number of earlier steps on that atom, and where an atom has unlike bonds the one that breaks", "here": "2, (*Si)Si(OH)₃, bond to *Si (a back bond)"}], "method": {"slab": "The slab was cut from the bulk crystal, with 5 atomic layers and an H-capped back. The lowest layer and its H are held. For this record DFT relaxed all but the 24 held atoms of the slab's 91 (Si₆₀H₂₈O₃), in a periodic cell of 11.53 by 10.87 Å at 90° (1.25 nm²) that is 27.5 Å high.", "dft": "Plane-wave PAW DFT, with a cutoff of 540 eV (around which the plane waves fade out), a 2×2 mesh of k-points shifted from Γ by 0.5 and 0.5 of a step, Gaussian smearing of 0.01 eV and a dipole correction. Each gas is one molecule in a box, at the same cutoff. Structures were converged on r²SCAN+rVV10's own forces, to 0.03 eV/Å unless a doubt says otherwise, by our optimiser, in which a learned potential only chooses the next point. Each energy is then a single point with a search for lower electronic states, magnetic ones included. The values in HSE06-D3(BJ), rev-vdW-DF2 and RPBE are such single points on r²SCAN+rVV10's structures, and not those methods' own minima or saddles. RPBE has no dispersion term, so can put a state that dispersion binds, as it does a large adsorbed molecule, far too high.", "search": "Paths were searched with the potential PET-MAD (PET-MAD-S 1.6, learned from r²SCAN without spin), with D3(BJ) added. From 1 choice of reacting atoms it relaxed 80 poses with the bonds half made, tried to climb from 5 of them to saddles, and drove the bonds from 26 other starts, and found 1 path. One of the lowest paths was then tried in DFT. A path, or another reaction altogether, may exist. Beside those counts, a second search from 27 new starts, with another learned potential, offered DFT no further path. Paths that begin after some other reaction were refused. The lowest product was also sought by a second search, from new starts. In a further try DFT led the etchant to the bond along 5 open lines, which PET-MAD had helped to choose. On a line, one of the etchant's atoms was held near points 0.2 Å apart while the rest relaxed roughly, and was then let go. Saddles were sought freely from the humps of any line that ended as asked. Of 5 starts, none gave the step's new bonds with no other change, and 5 took the etchant to another atom or bond.", "zero_point_terms": "They are harmonic, from the vibrations of 13 atoms at and around the reacting bonds, with all the others held.", "warnings": "The optimiser's points go through the program's interface for dynamics, which can warn of a trajectory's energy whenever the search jumps to an unrelated structure. A real change of electronic state at a given structure shows against its single point, and is then listed as a doubt."}, "known_errors": ["For five abstractions of H from silanes and germane by H or Br atoms in the gas, whose measured activation energies are 0.03 to 0.22 eV, r²SCAN+rVV10 and HSE06-D3(BJ) gave no barrier, and CCSD(T) on r²SCAN+rVV10's paths was 67% too low, so all missed our mark. The highest step of one atom's removal didn't predict the measured activation energies of eight whole etches of Si and SiO₂, and missed our mark. Three of those, all by halogens or their atoms, had a stage for which no path to a stable product was found, and the other five were off by 0.8 eV on average (about 80%).", "In a random 44 steps with a whole barrier, a harder search from another seed moved that by a mean 0.04 eV (3%), and lowered no highest saddle by over 0.05 eV, but in two it found only a barrier 0.3 or 0.5 eV (5 or 48%) higher. Of eight with a partial or stray path, it lowered one by 1.05 eV (75% of those barriers' mean). Of 11 with no barrier, it gave a saddle in one. ", "Energies are electronic ones, extrapolated to no smearing, with no zero-point, thermal or entropy terms and no spin–orbit coupling. They hold for this slab and coverage, and the slab's size wasn't varied for this case.", "A surface that earlier steps prepared may not be in its lowest form. ", "So the lack of a path doesn't show that this step is hard.", "The earlier steps leave the group in a pit, where its neighbours' new atoms can press on it, and its leaving relieves that strain. "], "doubts": ["Semilocal DFT spreads an unpaired electron too widely, which usually lowers a radical's barriers, and can remove them."], "reacting_bonds": {"mechanism_searched": "The radical binds to the reacting Si atom, and the bond parts. An attack on the bond's other atom is another step.", "where_the_product's_search_began": "directly", "bonds_to_form": ["Si49–O92"], "bonds_to_break": ["Si49–Si46"]}, "outcome": "No path for this step was found, so the barrier is unknown. The search ended thus: “It reacted in another way first.” The product is the lowest that a separate search with the potential found, relaxed by DFT.", "values": [{"quantity": "barrier", "definition": "No path was found.", "eV": null}, {"quantity": "reaction energy", "definition": "The energy of the products apart less that of the reactants apart. It's negative where the step releases energy.", "eV": {"r²SCAN+rVV10": -4.38, "HSE06-D3(BJ)": -4.18, "rev-vdW-DF2": -4.46, "RPBE": -5.37}, "agreement": "The slab's 3 methods with dispersion agree on the sign, and span 0.28 eV, or 6% of r²SCAN+rVV10's value. RPBE, without dispersion, has the same sign as r²SCAN+rVV10.", "zero_point_term_to_add_eV": {"r²SCAN+rVV10": 0.13}}], "states": {"about": "All of these are r²SCAN+rVV10's, unless a key names another method. An atom's number is its place in the cell, and a bonded neighbour is any atom within about 1.3 times the sum of the covalent radii, which at a saddle can be a mere contact. Stiff vibrations are the harmonic ones above 1300 cm⁻¹, of the atoms around the reacting bonds alone. Bader's charges are left out where their basins were doubtful, and on a slab with covalent bonds between like atoms, where their signs can mislead. Löwdin's are on another scale, and are too positive by the electrons that their orbitals miss, as their mean shows. Atoms' moments are Hirshfeld's. A slab's gap and edges are those of the whole thin slab at its k-points, surface states and underside included, so they aren't the material's own. Those points omit Γ, so they can overstate even the slab's gap, and serve only to compare states. Where a molecule has no bound empty level, its LUMO is a state of its box. The dipole is the whole cell's, and is positive where its positive end is on top.", "in_order": [{"state": "the surface before the step", "is": "a minimum", "lengths_Å": {"Si49–Si46": 2.47}, "stiff_vibrations_per_cm": [3726, 3750, 3834], "bonded_neighbours_Å": {"Si46": "Si37 2.36, Si39 2.37, Si28 2.47, Si49 2.47", "Si49": "O84 1.64, O89 1.64, O86 1.64, Si46 2.47"}, "loewdin_charges_e": {"Si46": -0.06, "Si49": 1.48, "mean of all atoms": 0.04}, "gap_eV": {"r²SCAN+rVV10": 2.06, "HSE06-D3(BJ)": 2.5}, "band_edges_from_the_vacuum_eV": {"r²SCAN+rVV10": {"highest_filled": -5.18, "lowest_empty": -3.12}, "HSE06-D3(BJ)": {"highest_filled": -5.43, "lowest_empty": -2.93}}, "dipole_e_Å": 0.07}, {"state": "the arriving gas", "is": "a molecule of HO", "stiff_vibrations_per_cm": [3717], "bonded_neighbours_Å": {"O92": "H93 0.97"}, "loewdin_charges_e": {"O92": -0.36, "mean of all atoms": 0.04}, "moments_muB": {"molecule": 1.0, "O92": 0.96}, "homo_lumo_gap_eV": {"r²SCAN+rVV10": 2.34, "HSE06-D3(BJ)": 4.1}}, {"state": "the surface after the step", "is": "a minimum", "bonded_neighbours_Å": {"Si46": "Si37 2.33, Si28 2.33, Si39 2.33"}, "loewdin_charges_e": {"Si46": 0.02, "mean of all atoms": 0.04}, "moments_muB": {"cell": 1.0, "Si46": 0.51}, "gap_eV": {"r²SCAN+rVV10": 1.11, "HSE06-D3(BJ)": 1.43}, "band_edges_from_the_vacuum_eV": {"r²SCAN+rVV10": {"highest_filled": -4.92, "lowest_empty": -3.81}, "HSE06-D3(BJ)": {"highest_filled": -5.1, "lowest_empty": -3.67}}, "dipole_e_Å": 0.0}, {"state": "the leaving gas", "is": "a molecule of SiH₄O₄", "lengths_Å": {"Si49–O92": 1.63}, "stiff_vibrations_per_cm": [3884, 3885, 3887, 3888], "bonded_neighbours_Å": {"Si49": "O89 1.63, O92 1.63, O86 1.63, O84 1.63", "O92": "H93 0.96, Si49 1.63"}, "loewdin_charges_e": {"Si49": 1.87, "O92": -0.79, "mean of all atoms": 0.05}, "homo_lumo_gap_eV": {"r²SCAN+rVV10": 7.24, "HSE06-D3(BJ)": 7.96}}]}, "structures": {"about": "Positions in Å of the reacting groups and the atoms that hold them, with the vacuum along +z. The minima and saddles are r²SCAN+rVV10's. The slab is periodic in its plane, so two bonded atoms may be printed a cell apart.", "the surface before the step": "Si28 5.76 4.03 11.25; Si37 3.82 1.29 13.05; Si39 7.69 1.31 13.01; Si46 5.75 2.63 13.28; Si49 5.58 2.87 15.73; O84 5.91 1.39 16.35; H85 6.81 1.27 16.68; O86 4.01 3.07 16.14; H88 3.62 2.28 16.54; O89 6.55 3.83 16.63; H91 6.32 4.75 16.74", "the surface after the step": "Si28 5.77 4.08 11.05; Si37 3.83 1.34 12.97; Si39 7.69 1.36 12.97; Si46 5.75 2.65 12.89"}, "run_times": ["relaxations with the learned potential PET-MAD and D3(BJ), 2 runs (85 to 91 atoms): 78 to 338 s each on 8 vCPUs (AMD EPYC, Intel Xeon).", "r²SCAN+rVV10 relaxation, with the learned potential PET-MAD choosing the steps, 15 runs (84 to 93 atoms): 27 to 430 s each on 16 vCPUs (AMD EPYC, Intel Xeon).", "r²SCAN+rVV10 single point, with a search for lower electronic states, 15 runs (84 to 93 atoms): 55 to 341 s each on 16 vCPUs (AMD EPYC, Intel Xeon, Intel Xeon Platinum 8259CL).", "search for the lowest product with the learned potential PET-MAD and D3(BJ), 4 runs (88 to 93 atoms): 168 to 576 s each on 16 vCPUs (AMD EPYC).", "r²SCAN+rVV10 relaxation of a molecule in the DFT code, with the learned potential PET-MAD choosing the steps, 4 runs (2 to 9 atoms): 9 to 43 s each on 8 vCPUs (AMD EPYC, Intel Xeon).", "r²SCAN+rVV10 single point of a molecule in the DFT code, with a search for lower electronic states, 4 runs (2 to 9 atoms): 13 to 42 s each on 8 vCPUs (AMD EPYC, AMD EPYC 9755, Intel Xeon).", "search for the step's paths with the learned potential PET-MAD and D3(BJ), 2 runs (93 atoms): 3,452 to 5,558 s each on 16 vCPUs (AMD EPYC).", "starts for a second search with the learned potential PET-MAD and D3(BJ), 2 runs (93 atoms): 167 to 328 s each on 8 vCPUs (AMD EPYC, Intel Xeon).", "searches for saddles and their ends with a learned potential, and not DFT, 2 runs (93 atoms): 105 to 272 s each on one shared H100.", "r²SCAN+rVV10 search for saddles and their ends in the DFT code, with the learned potential PET-MAD choosing the steps, 2 runs (93 atoms): 1,527 to 3,302 s each on 16 vCPUs (AMD EPYC).", "first guesses at the step's saddles with the learned potential PET-MAD and D3(BJ) (93 atoms): 237 s on 16 vCPUs (AMD EPYC).", "relaxations with a learned potential, and not DFT (84 atoms): 14 s on one shared H100.", "checks of the proposed structures with the learned potential PET-MAD and D3(BJ) (93 atoms): 100 s on 8 vCPUs (AMD EPYC).", "rev-vdW-DF2 single point of a molecule in the DFT code, with a search for lower electronic states, 2 runs (2 to 9 atoms): 14 to 16 s each on 8 vCPUs (AMD EPYC).", "RPBE single point of a molecule in the DFT code, with a search for lower electronic states, 2 runs (2 to 9 atoms): 7 to 13 s each on 8 vCPUs (AMD EPYC, Intel Xeon).", "HSE06-D3(BJ) single point of a molecule in the DFT code, with a search for lower electronic states, 2 runs (2 to 9 atoms): 14 to 20 s each on 8 vCPUs (AMD EPYC, Intel Xeon).", "rev-vdW-DF2 single point, with a search for lower electronic states, 3 runs (84 to 93 atoms): 63 to 161 s each on 16 vCPUs (AMD EPYC, Intel Xeon).", "RPBE single point, with a search for lower electronic states, 3 runs (84 to 93 atoms): 48 to 114 s each on 16 vCPUs (AMD EPYC, Intel Xeon).", "HSE06-D3(BJ) single point, with a search for lower electronic states, 3 runs (84 to 93 atoms): 15 to 21 s each on one H100.", "r²SCAN+rVV10 force constants by finite differences in the DFT code, 4 runs (84 to 93 atoms): 502 to 1,080 s each on 16 vCPUs (AMD EPYC, Intel Xeon).", "r²SCAN+rVV10 force constants by finite differences in the DFT code, 2 runs (2 to 9 atoms): 70 to 176 s each on 8 vCPUs (AMD EPYC).", "search for open lines to the bond with the learned potential PET-MAD and D3(BJ) (93 atoms): 838 s on 16 vCPUs (AMD EPYC).", "r²SCAN+rVV10 search for a direct attack in the DFT code, with the learned potential PET-MAD choosing the steps, 5 runs (93 atoms): 1,025 to 1,423 s each on 16 vCPUs (AMD EPYC, Intel Xeon)."]}